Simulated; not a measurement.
{"title": "The residual resistivity of VSi2 (C40) with Si on sites of V, 3.2 for each 100 of all its sites, which is 10% of its V sites", "composition, at.%": {"V": 30.2, "Si": 69.8}, "the perfect crystal": "VSi2 (C40), P6_222 (180)", "series": ["The residual resistivity of VSi2 (C40) with Si on sites of V", "The residual resistivity of VSi2 (C40) with defects, about 3 for each 100 of all the crystal's sites", "The residual resistivity of silicides with Si on sites of the other element, about 3 for each 100 of all the crystal's sites"], "method": "The Kubo–Greenwood formula, summed by our own script on the levels and velocities of plane-wave PAW DFT in VASP 6.6.1, in r²SCAN, PBEsol and LDA, all on structures that PBEsol relaxed at 400 eV on 2×2×2 k-points. Each method has one self-consistent run on each cell, on 8 other inequivalent k-points, at 400 eV, with a Gaussian smearing of 0.1 eV and the PBE PAW datasets Si and V_pv. These cells have no spin, since PBEsol, begun with parallel moments, had kept none over 0.15 μB by the end of its relaxation, though its iterations can lose weak ones. A periodic cell conducts perfectly by itself, so each one's conductivity, as a mean over directions, was summed with an added scattering rate η of 0.1 to 0.5 eV (a Lorentzian's half width), and fitted to 1/(ρ + aη) + cη. The result is the cells' mean ρ, and the extrapolation is our own. The atoms are at rest, so it leaves out phonons, as well as grain boundaries, surfaces, spin–orbit coupling and localisation beyond the cell.", "structures found by": "Three supercells of different shapes each had 63 V and 126 Si sites. In each, 6 random V atoms were replaced by Si. Each cell was shaken and relaxed on the learned potential PET-MAD, and PBEsol then relaxed its atoms and its cell. The disorder is frozen in, and wasn't annealed. We didn't calculate whether the crystal would hold so much, or would hold it in this form, so a real film may instead have other defects, clusters or a second phase.", "our tests": "We compared about 680 of our results with about 3 defects for each 100 sites, in PBEsol, with the dilute limit by another method and program, which they needn't match exactly. In hosts with ample carriers, about 530 defects with no spin gave a median of 0.99 times that limit, with four fifths between 0.78 and 1.22 times, and all between 0.3 and 2.5. Another 70 weak scatterers, whose limit is under 5 µΩ·cm, gave 0.8 to 2.3 times, and 34 that were run with spin 0.2 to 1.9. In semimetals and other hosts with few carriers, 46 gave 0.1 to 3.3 times. That leaves out the cases that we call unresolved and ten whose guests lay in another place, and no larger amount was compared. The functionals share these errors, so their spread is no bound on them.", "lab check": "This method narrowly passed its lab check on crystals. r²SCAN (or PBEsol, for three with moments) was off by a factor of 1.32 on average, where our limit for passing is 1.35, against the measured residual resistivities of 21 crystals with 2 to 26% of vacancies or solutes. It gave 0.6 to 1.3 times the measured value, but 3.5 times for one nitride whose perfect crystal is unstable. It put in the right order all ten pairs that differ only in amount, and whose measured values differ by over 20%. None had interstitials or exchanged atoms, and none was of NiAl, TiN, Ru, Mo, Rh or Ir.", "doubts": ["The perfect crystal should give zero, but gives 17 µΩ·cm in r²SCAN, 19 µΩ·cm in PBEsol and 19 µΩ·cm in LDA, as the fit can take low transitions between a crystal's own bands for scattering. This value may be too high by about as much.", "Some of these results are doubtful; see the notes after them."], "results": {"r²SCAN": {"the residual resistivity, in µΩ·cm": 158, "the same from each cell alone, µΩ·cm": [170, 166, 138], "the same from η of 0.2 to 0.6 eV, µΩ·cm": 170, "the same for the perfect crystal, which should give zero, µΩ·cm": 17.2, "states at the Fermi level, per eV and atom": 0.49, "the perfect crystal's states there": 0.66}, "PBEsol": {"the residual resistivity, in µΩ·cm": 150, "the same from each cell alone, µΩ·cm": [164, 156, 131], "the same from η of 0.2 to 0.6 eV, µΩ·cm": 163, "the same for the perfect crystal, which should give zero, µΩ·cm": 18.7, "states at the Fermi level, per eV and atom": 0.53, "the perfect crystal's states there": 0.72}, "LDA": {"the residual resistivity, in µΩ·cm": 152, "the same from each cell alone, µΩ·cm": [166, 158, 132], "the same from η of 0.2 to 0.6 eV, µΩ·cm": 164, "the same for the perfect crystal, which should give zero, µΩ·cm": 18.9, "states at the Fermi level, per eV and atom": 0.54, "the perfect crystal's states there": 0.72}}, "the methods' range, as % of their mean": 5, "the resistivity over the number of defects for each 100 of all the sites, µΩ·cm": {"r²SCAN": 50, "PBEsol": 47, "LDA": 48}, "each element's rough share of the states at the Fermi level within the atoms' spheres, in r²SCAN, %": {"V": 90, "Si": 10}, "the relaxed cells, in PBEsol": {"density, g/cm³": 4.62, "the perfect crystal's density, g/cm³": 4.76, "swelling over the perfect crystal with as many sites, % by volume (unsure by 0.5 points or more)": 0.9, "the largest principal strain of any cell against the perfect crystal, at equal volumes, % (unsure by up to 2 points)": 0.6, "rms move of the atoms from their sites, Å": 0.1, "shortest and typical distance from an atom of the first element to the nearest of the second, Å": {"V–V": [3.04, 3.08], "V–Si": [2.4, 2.48], "Si–Si": [2.41, 2.46]}}, "the first cell": {"vectors, Å": [[-11.301, 3.946, 0.043], [2.3, 3.92, -12.743], [-6.741, -11.793, -6.354]], "atoms, Å": [["Si", -9.75, -2.13, -13.72], ["Si", -8.94, -1.27, -15.9], ["Si", -12.48, -0.58, -13.74], ["Si", -12.39, -4.49, -5.18], ["Si", -11.2, -2.56, -15.92], ["Si", -7.64, -3.39, -13.77], ["Si", -12.35, -7.18, -5.25], ["Si", -6.76, -5.2, -9.53], ["Si", -10.14, -4.58, -7.36], ["Si", -7.93, -4.62, -11.63], ["Si", -8.98, -6.6, -9.54], ["Si", -5.65, -7.13, -7.45], ["Si", -7.88, -7.23, -11.67], ["Si", -4.46, -4.35, -15.98], ["Si", -4.46, -1.23, -15.91], ["Si", -7.75, -0.59, -13.74], ["Si", -7.86, -4.54, -5.28], ["Si", -6.66, -2.59, -15.88], ["Si", -3.39, -3.26, -13.89], ["Si", -7.83, -7.16, -5.33], ["Si", -9.05, -1.28, -9.5], ["Si", -12.45, -0.57, -7.35], ["Si", -10.22, -0.66, -11.61], ["Si", -11.31, -2.57, -9.49], ["Si", -7.89, -3.27, -7.38], ["Si", -10.21, -3.27, -11.56], ["Si", -9.03, -1.28, -3.14], ["Si", -10.13, 3.3, -13.76], ["Si", -10.14, -0.62, -5.26], ["Si", -11.29, -2.62, -3.13], ["Si", -5.53, 0.65, -13.76], ["Si", -10.17, -3.27, -5.26], ["Si", -13.56, -4.19, -9.68], ["Si", -13.56, -1.17, -9.46], ["Si", -5.66, -4.52, -7.41], ["Si", -3.37, -4.66, -11.65], ["Si", -4.48, -6.53, -9.52], ["Si", -12.52, -3.14, -7.38], ["Si", -14.68, -3.26, -11.71], ["Si", -13.55, -1.24, -3.13], ["Si", -3.29, -0.64, -13.81], ["Si", -3.35, -4.53, -5.28], ["Si", -2.21, -2.58, -15.97], ["Si", -10.14, 0.68, -13.78], ["Si", -14.69, -3.21, -5.24], ["Si", -4.5, -1.37, -9.46], ["Si", -7.93, -0.64, -7.38], ["Si", -5.7, -0.6, -11.64], ["Si", -6.81, -2.63, -9.5], ["Si", -3.35, -3.25, -7.4], ["Si", -5.82, -3.38, -11.61], ["Si", -4.49, -1.27, -3.16], ["Si", -5.61, 3.29, -13.77], ["Si", -5.61, -0.63, -5.27], ["Si", -6.76, -2.63, -3.16], ["Si", -1.04, 0.65, -13.79], ["Si", -5.66, -3.26, -5.28], ["Si", -6.83, 2.54, -9.54], ["Si", -10.14, 3.3, -7.39], ["Si", -7.8, 3.29, -11.66], ["Si", -9.04, 1.27, -9.5], ["Si", -5.62, 0.63, -7.39], ["Si", -7.94, 0.63, -11.62], ["Si", -6.75, 2.6, -3.17], ["Si", -10.19, 3.29, -1.03], ["Si", -7.85, 3.3, -5.28], ["Si", -9.02, 1.29, -3.15], ["Si", -5.6, 0.68, -1.07], ["Si", -7.91, 0.65, -5.27], ["Si", -3.68, -2.13, -11.7], ["Si", -11.25, 2.65, -9.5], ["Si", -3.38, -0.63, -7.38], ["Si", -1.02, -0.62, -11.67], ["Si", -2.23, -2.57, -9.5], ["Si", -10.13, 0.66, -7.37], ["Si", -12.42, 0.7, -11.64], ["Si", -11.28, 2.65, -3.14], ["Si", -3.38, -0.62, -1.05], ["Si", -1.08, -0.63, -5.29], ["Si", -2.23, -2.63, -3.17], ["Si", -7.82, 4.58, -13.76], ["Si", -12.42, 0.68, -5.24], ["Si", -2.14, 2.55, -9.54], ["Si", -5.67, 3.28, -7.35], ["Si", -3.3, 3.31, -11.72], ["Si", -4.47, 1.04, -9.53], ["Si", -1.06, 0.64, -7.42], ["Si", -3.3, 0.68, -11.65], ["Si", -8.97, -9.15, -9.54], ["Si", -12.36, -8.5, -7.44], ["Si", -10.08, -8.52, -11.66], ["Si", -4.48, 1.28, -3.18], ["Si", -1.09, 0.66, -1.05], ["Si", -3.38, 0.65, -5.3], ["Si", -4.49, 3.48, -9.51], ["Si", -11.18, -5.14, -15.92], ["Si", -14.64, -4.57, -13.78], ["Si", -12.29, -4.54, -18.01], ["Si", -6.7, 5.24, -9.52], ["Si", -10.13, -7.2, -13.76], ["Si", -5.53, 4.63, -11.67], ["Si", -12.7, -5.73, -7.29], ["Si", -11.23, -5.36, -9.49], ["Si", -14.8, -4.42, -7.39], ["Si", -12.34, -4.57, -11.75], ["Si", -13.49, -6.72, -9.53], ["Si", -10.05, -7.22, -7.42], ["Si", -12.37, -7.2, -11.66], ["Si", -8.98, 6.5, -9.53], ["Si", -7.88, -8.52, -13.78], ["Si", 1.22, 3.28, -11.68], ["Si", 0.06, 1.25, -9.55], ["Si", -7.85, 4.59, -7.4], ["Si", -10.13, 4.58, -11.64], ["Si", -15.85, -5.27, -9.54], ["Si", -7.88, -8.5, -7.43], ["Si", -5.58, -8.52, -11.69], ["Si", -6.74, -10.54, -9.55], ["Si", -14.73, -7.23, -7.38], ["Si", -10.16, 4.58, -5.28], ["Si", -13.41, -1.33, -15.9], ["Si", -5.56, -4.62, -13.73], ["Si", -5.56, -8.47, -5.38], ["Si", -4.44, -6.8, -15.93], ["Si", -12.37, -3.21, -13.76], ["Si", -14.6, -3.27, -18.02], ["Si", -6.78, -5.3, -15.92], ["Si", -10.11, -4.66, -13.8], ["Si", -7.76, -4.55, -18.03], ["Si", -8.99, -6.57, -15.94], ["Si", -5.59, -7.23, -13.78], ["Si", -1.09, 4.6, -11.68], ["V", -14.63, -5.83, -5.32], ["V", -8.9, -3.87, -15.86], ["V", -10.13, -5.88, -11.64], ["V", -7.88, -5.87, -7.43], ["V", -6.71, -7.86, -9.57], ["V", -10.11, -5.89, -5.26], ["V", -5.55, -1.96, -13.69], ["V", -12.46, -1.92, -11.59], ["V", -10.19, -1.97, -7.38], ["V", -9.08, -3.94, -9.49], ["V", -12.4, -1.93, -5.24], ["V", -7.87, 1.95, -13.75], ["V", -9.02, -3.89, -3.14], ["V", -5.62, -5.92, -11.64], ["V", -3.39, -5.82, -7.38], ["V", -5.64, -5.84, -5.33], ["V", -1.09, -1.94, -13.82], ["V", -11.3, 0.03, -15.89], ["V", -7.95, -2.01, -11.68], ["V", -5.65, -1.95, -7.39], ["V", -4.52, -3.88, -9.54], ["V", -7.9, -1.95, -5.27], ["V", -3.32, 1.96, -13.78], ["V", -4.49, -3.89, -3.17], ["V", -10.13, 1.96, -11.64], ["V", -7.88, 1.97, -7.39], ["V", -6.77, -0.04, -9.51], ["V", -10.14, 1.99, -5.26], ["V", -7.88, 2.0, -1.05], ["V", -6.76, -0.01, -3.16], ["V", -1.09, -1.94, -7.4], ["V", -11.3, 0.06, -9.49], ["V", -3.36, -1.94, -5.28], ["V", -10.1, 5.91, -13.75], ["V", -11.28, 0.02, -3.13], ["V", -5.54, 1.96, -11.61], ["V", -3.41, 1.97, -7.45], ["V", -2.19, -0.02, -9.51], ["V", -5.63, 1.97, -5.29], ["V", -10.1, -9.81, -7.41], ["V", -2.23, 0.0, -3.18], ["V", -7.82, 5.9, -11.64], ["V", -12.33, -5.85, -13.78], ["V", -14.61, -5.88, -11.63], ["V", -11.22, -7.89, -9.56], ["V", -1.06, 1.98, -11.67], ["V", -10.13, 5.91, -7.4], ["V", -8.95, 3.92, -9.53], ["V", -1.1, 1.97, -5.31], ["V", -16.9, -5.86, -7.4], ["V", -9.01, 3.93, -3.16], ["V", -5.51, -5.89, -18.0], ["V", -3.38, -5.87, -13.85], ["V", -13.45, -3.91, -15.89], ["V", -10.07, -5.83, -18.07], ["V", -7.85, -5.92, -13.79], ["V", -6.73, -7.9, -15.91]]}, "notes_on_the_results": {"doubts": ["The perfect crystal has few or slow carriers, which so few k-points sample poorly, so with few or weak defects the value may be off severalfold."]}, "run_times": ["relaxations with the learned potential PET-MAD, and not DFT, 4 runs (189 atoms): 35 to 43 s each on 4 vCPUs (AMD EPYC, Intel Xeon).", "PBEsol test for moments, in VASP, 4 runs (189 atoms): 1,002 to 1,079 s each on 32 vCPUs (AMD EPYC).", "PBEsol relaxation, in VASP, 4 runs (189 atoms): 495 to 2,804 s each on 32 vCPUs (AMD EPYC).", "r²SCAN single point with optical matrix elements, in VASP, 6 runs (189 atoms): 1,369 to 2,943 s each on 32 vCPUs (AMD EPYC, Intel Xeon).", "PBEsol single point with optical matrix elements, in VASP, 6 runs (189 atoms): 1,350 to 1,846 s each on 32 vCPUs (AMD EPYC, Intel Xeon).", "LDA single point with optical matrix elements, in VASP, 6 runs (189 atoms): 812 to 1,774 s each on 32 vCPUs (AMD EPYC, Intel Xeon)."]}